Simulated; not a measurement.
{"formula": "NaBa4B10O18ClF2", "space_group": "P2_1/c", "property": "band gap under pressure", "method": {"name": "r²SCAN, from cells of slightly less and more volume with the shape and atoms relaxed, at 0 K", "program": "dft", "known_error": "In our tests of r²SCAN on nine mostly stiff crystals without moments, the gap's dE/d ln V was on average 1.0 eV from the measured one and its dE/dP 7 meV per GPa, though a soft crystal's error per GPa can be many times that."}, "notes": ["The remaining notes are on the crystal's structure and ground state.", "The gap in r²SCAN is typically 20 to 30% too narrow, by our tests."], "structure": {"cell": {"a": 6.74, "b": 11.453, "c": 13.118, "beta": 118.99}, "sites": [["Na", "2a", 0, 0, 0], ["Ba", "4e", 0.3023, 0.0319, 0.8034], ["Ba", "4e", 0.3595, 0.2049, 0.5309], ["B", "4e", 0.053, 0.2012, 0.1947], ["B", "4e", 0.1607, 0.7188, 0.6993], ["B", "4e", 0.2172, 0.7274, 0.5263], ["B", "4e", 0.2556, 0.0088, 0.2562], ["B", "4e", 0.4821, 0.191, 0.2877], ["O", "4e", 0.0404, 0.2487, 0.2943], ["O", "4e", 0.0549, 0.0678, 0.196], ["O", "4e", 0.0775, 0.6996, 0.5709], ["O", "4e", 0.1531, 0.7327, 0.4117], ["O", "4e", 0.2644, 0.24, 0.1989], ["O", "4e", 0.2698, 0.6091, 0.764], ["O", "4e", 0.3429, 0.695, 0.2472], ["O", "4e", 0.4455, 0.7432, 0.6023], ["O", "4e", 0.4566, 0.0672, 0.3111], ["Cl", "2c", 0, 0, 0.5], ["F", "4e", 0.3392, 0.0596, 0.0224]], "relaxed_in": "r²SCAN", "starting_structure": "a measured one from the Crystallography Open Database"}, "values": {"gap_slope_with_pressure_meV_per_GPa": 53.4, "gap_slope_with_log_volume_eV": -4.15, "least_direct_gap_slope_with_log_volume_eV": -4.15, "hydrostatic_bulk_modulus_GPa": 77.7}, "ground_state": {"method": "r²SCAN", "program": "dft", "energy_above_hull_meV_per_atom": 0, "band_gap_eV": 5.71, "magnetic_order": "none"}, "notes_on_the_results": {"notes": ["With 2% less and more volume (steps of 0.02 in ln V), and the shape and atoms relaxed, the pressure changes by +1.62 and −1.49 GPa, which is a bulk modulus of 77.7 GPa. Each 1% of volume changes a by 0.29%, b by 0.44% and c by 0.31%, and the angles too.", "The r²SCAN gap changes by +85 meV when squeezed and by −81 meV when stretched, so dE/d ln V is −4.15 eV and dE/dP is 53.4 meV per GPa.", "The gap stays direct, so the least direct gap has nearly the same slope."]}, "run_times": {"this_property": ["r²SCAN relaxation in a fixed cell, 7 runs (72 atoms, 54 k-points): from 2.1 min to 4.2 min (both of those: 6 steps) on 16 vCPUs (Intel Xeon), summing to 20 min.", "r²SCAN single point with band energies, 3 runs (72 atoms, 12 k-points, bands at 22 k-points): 33 to 56 s each on 16 vCPUs (Intel Xeon), summing to 2.1 min.", "Together these used 5.9 vCPU-hours."]}}